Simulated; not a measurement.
{"material": "monolayer GeS on Pt(110)", "family": "contacts to monolayer semiconductors", "design": {"channel": "GeS", "contact": "Pt", "face": "(110)"}, "system": "monolayer GeS on Pt(110)", "channel": "GeS", "contact": "Pt", "contact_structure": "fcc", "contact_face": "(110)", "method": "One unstrained sheet on a slab of the contact, relaxed in r²SCAN+rVV10 by our DFT code, with 0.1 eV of Gaussian smearing, from a structure that the learned potential PET-MAD had chosen and relaxed. The Fermi level and the electrostatic potential are from r²SCAN+rVV10 single points in our DFT code. The work of separation is from r²SCAN+rVV10 single points on the whole and its two parts, in our DFT code. The free sheet's HSE06 band edges, from our DFT code, with corrections for spin–orbit coupling and the k-mesh from r²SCAN+rVV10 in VASP 6.6.1 (our patched build), are placed by the electrostatic potential at the sheet's innermost atoms. The values are the cells' weighted mean. The sheet can shift the work function even of this contact's underside, so that is taken from a single point on each bare slab, with the contact's atoms left in place, in r²SCAN+rVV10 in our DFT code. The change in the vacuum level is counted from that bare underside too, so it includes any change that the sheet makes by moving the contact's top atoms.", "check_against_measurements": {"summary": "Against published spectra of 18 monolayers on clean conductors (such as those of Bruix et al.), hole barriers were 0.20 eV off (root mean square, and 0.64 at worst), and the change from one channel to another 0.13 eV off, while three monolayer transistors' electron barriers (Xing et al. and Liu et al.) were 0.16 to 0.63 eV under the calculated ones. The change from one contact to another is much less sure: in those spectra it was 0.23 eV off, no better than predicting no change (0.20), and in devices, mostly of thicker flakes that were calculated as one sheet, it was 0.34 eV off against 0.42, a gain that rests on one laboratory's series, with only 5 of 14 large calculated changes measured at half their size or more. One more measured contact gave no result, as its relaxation didn't settle. A later comparison, with one spectrum each of MoSSe, WSSe, PtTe₂, phosphorene, arsenene and PbI₂ (such as that of Sakano et al.), was worse: their hole barriers were 0.38 eV off (0.73 for phosphorene), and a change of channel 0.41 eV, against 0.73 for predicting none. Beyond those, only the dichalcogenides of Mo and W, PtSe₂, InSe and GaSe were compared. The other properties, the metallic compounds and most of the other contacts weren't.", "properties": {"electron barrier": {"bar": "missed, with an error of 0.23 eV in a change of contact in spectra, against 0.20 for predicting no change, though it met the bar in devices and, over all the spectra, for a change of channel", "least_change_taken_as_resolved": "0.45 eV"}, "hole barrier": {"bar": "missed, with an error of 0.23 eV in a change of contact in spectra, against 0.20 for predicting no change, though it met the bar in devices and, over all the spectra, for a change of channel", "least_change_taken_as_resolved": "0.45 eV"}}, "failed": {"a barrier's change between two contacts, against spectra": "an error in a change of 0.23 eV, against a bar of 0.40 and 0.20 for predicting no change, though it beat that against devices"}}, "limits": "This is an ideal, clean and static contact to an undoped sheet, unlike a metal that is evaporated straight onto one. The free sheet's edges are moved rigidly, which leaves out the contact's screening of the gap and the mixing of their states. Barriers read from transistors can be far lower. Only pure Fe, Co and Ni have spin, and no charge density wave is looked for, though a contact's free top layer can relax into one. A thin slab's work function and the change in its vacuum level swing with its thickness, and the sheet can settle differently on each slab. Here the two slabs' changes are 0.22 eV apart (4.1% of the work function).", "caution": "Some of these results are doubtful; see the notes after them.", "definitions": "The electron barrier is the sheet's conduction edge less the Fermi level, and the hole barrier the Fermi level less its valence edge. The spacing is between the two facing planes of atoms. Each element of the sheet's lower face counts as a plane of its own, and the spacing is to the mean height of whichever lies lower. The work of separation parts the two without letting either relax.", "free_sheet": {"structure": "puckered", "lattice_A": [3.532, 4.607], "ionisation_energy_eV": 5.555, "electron_affinity_eV": 3.155}, "values": {"electron_barrier_eV": 1.001, "hole_barrier_eV": 1.399, "work_function_of_slab_underside_eV": 5.379, "vacuum_level_change_on_adding_sheet_eV": -1.069, "rigid_work_of_separation_J_per_m2": 3.712, "spacing_between_outer_planes_A": 1.472}, "cells": [{"contact_thickness": "6 planes", "contact_strains": [0.0181, -0.0217], "area_A2": 97.64, "weight": 0.5, "values": {"electron_barrier_eV": 0.986, "hole_barrier_eV": 1.414, "work_function_of_slab_underside_eV": 5.471, "vacuum_level_change_on_adding_sheet_eV": -1.18, "rigid_work_of_separation_J_per_m2": 3.722, "spacing_between_outer_planes_A": 1.472}, "largest_force_eV_per_A": 0.021, "structure_from_learned_potential": {"cell_A": [[0.0, 9.213, 0.0], [-10.597, -4.607, 0.0], [0.0, 0.0, 25.755]], "symbols": ["Ge", "Ge", "S", "S", "Ge", "Ge", "S", "S", "Ge", "Ge", "S", "S", "Ge", "Ge", "S", "S", "Ge", "Ge", "S", "S", "Ge", "Ge", "S", "S", "Pt", "Pt", "Pt", "Pt", "Pt", "Pt", "Pt", "Pt", "Pt", "Pt", "Pt", "Pt", "Pt", "Pt", "Pt", "Pt", "Pt", "Pt", "Pt", "Pt", "Pt", "Pt", "Pt", "Pt", "Pt", "Pt", "Pt", "Pt", "Pt", "Pt", "Pt", "Pt", "Pt", "Pt", "Pt", "Pt", "Pt", "Pt", "Pt", "Pt", "Pt", "Pt", "Pt", "Pt", "Pt", "Pt", "Pt", "Pt", "Pt", "Pt", "Pt", "Pt", "Pt", "Pt"], "positions_A": [[-16.384, 0.126, 16.342], [-14.864, 2.676, 18.755], [-16.707, 1.113, 18.439], [-14.801, 3.105, 16.292], [-16.525, 5.631, 14.973], [-15.259, 6.733, 18.714], [-16.815, 5.375, 17.409], [-14.704, 7.994, 16.898], [-14.052, 1.312, 14.888], [-11.318, 2.718, 18.464], [-13.068, 1.263, 18.586], [-11.516, 3.523, 15.943], [-13.344, 4.896, 15.987], [-11.55, 7.429, 18.11], [-13.173, 5.549, 18.213], [-11.33, 7.9, 15.678], [-10.112, 0.672, 15.316], [-7.854, 2.234, 18.298], [-9.767, 0.989, 17.705], [-7.782, 3.514, 16.218], [-9.15, 5.414, 15.816], [-7.897, 7.387, 18.228], [-9.774, 5.776, 18.017], [-7.645, 7.193, 15.848], [-1.162, 6.62, 14.2], [-5.807, 5.519, 14.063], [-2.391, 3.841, 14.163], [-7.022, 3.024, 14.058], [-3.595, 1.436, 14.121], [0.076, 0.016, 14.031], [-8.17, 0.514, 13.997], [-4.895, -1.022, 14.004], [-9.447, -1.936, 14.125], [-2.292, -0.513, 12.618], [-7.13, -1.617, 12.568], [-3.49, 6.187, 12.498], [-8.228, 5.102, 12.632], [-4.622, 3.556, 12.621], [-1.172, 2.04, 12.576], [-9.42, 2.563, 12.573], [-5.896, 1.024, 12.45], [-0.04, 4.641, 12.568], [-3.532, 1.536, 11.188], [-8.242, 0.512, 11.188], [-4.71, -1.024, 11.188], [-9.42, -2.047, 11.188], [-5.888, 5.63, 11.188], [-2.355, 4.095, 11.188], [0.0, 0.0, 11.188], [-7.065, 3.071, 11.188], [-1.178, 6.654, 11.188], [-4.71, 3.583, 9.719], [-9.42, 2.559, 9.719], [-5.888, 1.024, 9.719], [0.0, 4.607, 9.719], [-7.065, -1.536, 9.719], [-3.532, 6.142, 9.719], [-1.178, 2.047, 9.719], [-8.242, 5.119, 9.719], [-2.355, -0.512, 9.719], [-5.888, 5.63, 8.222], [0.0, 0.0, 8.222], [-7.065, 3.071, 8.222], [-1.178, 6.654, 8.222], [-8.242, 0.512, 8.222], [-4.71, -1.024, 8.222], [-2.355, 4.095, 8.222], [-9.42, -2.047, 8.222], [-3.532, 1.536, 8.222], [-7.065, -1.536, 7.0], [-1.178, 2.047, 7.0], [-8.242, 5.119, 7.0], [-2.355, -0.512, 7.0], [-9.42, 2.559, 7.0], [-5.888, 1.024, 7.0], [-3.532, 6.142, 7.0], [0.0, 4.607, 7.0], [-4.71, 3.583, 7.0]]}, "structure_after_dft": {"cell_A": [[0.0, 9.213, 0.0], [-10.597, -4.607, 0.0], [0.0, 0.0, 25.755]], "symbols": ["Ge", "Ge", "S", "S", "Ge", "Ge", "S", "S", "Ge", "Ge", "S", "S", "Ge", "Ge", "S", "S", "Ge", "Ge", "S", "S", "Ge", "Ge", "S", "S", "Pt", "Pt", "Pt", "Pt", "Pt", "Pt", "Pt", "Pt", "Pt", "Pt", "Pt", "Pt", "Pt", "Pt", "Pt", "Pt", "Pt", "Pt", "Pt", "Pt", "Pt", "Pt", "Pt", "Pt", "Pt", "Pt", "Pt", "Pt", "Pt", "Pt", "Pt", "Pt", "Pt", "Pt", "Pt", "Pt", "Pt", "Pt", "Pt", "Pt", "Pt", "Pt", "Pt", "Pt", "Pt", "Pt", "Pt", "Pt", "Pt", "Pt", "Pt", "Pt", "Pt", "Pt"], "positions_A": [[-16.443, 0.183, 16.313], [-14.938, 2.746, 18.709], [-16.78, 1.182, 18.408], [-14.847, 3.116, 16.221], [-16.541, 5.66, 14.958], [-15.341, 6.732, 18.716], [-16.892, 5.375, 17.395], [-14.791, 8.048, 16.917], [-14.05, 1.264, 14.891], [-11.368, 2.736, 18.406], [-13.141, 1.309, 18.53], [-11.536, 3.553, 15.853], [-13.384, 4.891, 15.94], [-11.71, 7.46, 18.124], [-13.254, 5.554, 18.169], [-11.484, 7.88, 15.725], [-10.172, 0.579, 15.25], [-7.938, 2.244, 18.229], [-9.841, 1.008, 17.648], [-7.83, 3.568, 16.152], [-9.206, 5.473, 15.805], [-8.033, 7.448, 18.219], [-9.866, 5.816, 17.981], [-7.677, 7.216, 15.874], [-1.163, 6.606, 14.162], [-5.821, 5.535, 14.027], [-2.405, 3.828, 14.082], [-7.048, 3.06, 14.032], [-3.603, 1.443, 14.073], [0.071, 0.105, 14.001], [-8.177, 0.587, 13.96], [-4.89, -1.01, 13.968], [-9.385, -1.834, 14.179], [-2.294, -0.503, 12.582], [-7.134, -1.604, 12.545], [-3.495, 6.193, 12.497], [-8.235, 5.113, 12.591], [-4.65, 3.562, 12.571], [-1.164, 2.045, 12.538], [-9.444, 2.586, 12.56], [-5.898, 1.028, 12.443], [-0.032, 4.629, 12.563], [-3.532, 1.536, 11.159], [-8.242, 0.512, 11.159], [-4.71, -1.024, 11.159], [-9.42, -2.047, 11.159], [-5.888, 5.63, 11.159], [-2.355, 4.095, 11.159], [0.0, 0.0, 11.159], [-7.065, 3.071, 11.159], [-1.178, 6.654, 11.159], [-4.71, 3.583, 9.754], [-9.42, 2.559, 9.754], [-5.888, 1.024, 9.754], [0.0, 4.607, 9.754], [-7.065, -1.536, 9.754], [-3.532, 6.142, 9.754], [-1.178, 2.047, 9.754], [-8.242, 5.119, 9.754], [-2.355, -0.512, 9.754], [-5.888, 5.63, 8.269], [0.0, 0.0, 8.269], [-7.065, 3.071, 8.269], [-1.178, 6.654, 8.269], [-8.242, 0.512, 8.269], [-4.71, -1.024, 8.269], [-2.355, 4.095, 8.269], [-9.42, -2.047, 8.269], [-3.532, 1.536, 8.269], [-7.065, -1.536, 7.05], [-1.178, 2.047, 7.05], [-8.242, 5.119, 7.05], [-2.355, -0.512, 7.05], [-9.42, 2.559, 7.05], [-5.888, 1.024, 7.05], [-3.532, 6.142, 7.05], [0.0, 4.607, 7.05], [-4.71, 3.583, 7.05]]}}, {"contact_thickness": "7 planes", "contact_strains": [0.0181, -0.0217], "area_A2": 97.64, "weight": 0.5, "values": {"electron_barrier_eV": 1.016, "hole_barrier_eV": 1.383, "work_function_of_slab_underside_eV": 5.286, "vacuum_level_change_on_adding_sheet_eV": -0.958, "rigid_work_of_separation_J_per_m2": 3.702, "spacing_between_outer_planes_A": 1.472}, "largest_force_eV_per_A": 0.017, "structure_from_learned_potential": {"cell_A": [[0.0, 9.213, 0.0], [-10.597, -4.607, 0.0], [0.0, 0.0, 27.17]], "symbols": ["Ge", "Ge", "S", "S", "Ge", "Ge", "S", "S", "Ge", "Ge", "S", "S", "Ge", "Ge", "S", "S", "Ge", "Ge", "S", "S", "Ge", "Ge", "S", "S", "Pt", "Pt", "Pt", "Pt", "Pt", "Pt", "Pt", "Pt", "Pt", "Pt", "Pt", "Pt", "Pt", "Pt", "Pt", "Pt", "Pt", "Pt", "Pt", "Pt", "Pt", "Pt", "Pt", "Pt", "Pt", "Pt", "Pt", "Pt", "Pt", "Pt", "Pt", "Pt", "Pt", "Pt", "Pt", "Pt", "Pt", "Pt", "Pt", "Pt", "Pt", "Pt", "Pt", "Pt", "Pt", "Pt", "Pt", "Pt", "Pt", "Pt", "Pt", "Pt", "Pt", "Pt", "Pt", "Pt", "Pt", "Pt", "Pt", "Pt", "Pt", "Pt", "Pt"], "positions_A": [[-16.372, 0.125, 17.747], [-14.854, 2.666, 20.17], [-16.698, 1.104, 19.847], [-14.801, 3.108, 17.712], [-16.522, 5.619, 16.382], [-15.252, 6.729, 20.118], [-16.812, 5.37, 18.816], [-14.695, 7.985, 18.299], [-14.053, 1.318, 16.318], [-11.312, 2.705, 19.882], [-13.062, 1.249, 19.996], [-11.506, 3.522, 17.367], [-13.337, 4.892, 17.395], [-11.54, 7.42, 19.514], [-13.165, 5.544, 19.622], [-11.323, 7.898, 17.08], [-10.11, 0.671, 16.715], [-7.85, 2.233, 19.704], [-9.76, 0.985, 19.111], [-7.772, 3.512, 17.623], [-9.137, 5.411, 17.215], [-7.89, 7.377, 19.641], [-9.766, 5.768, 19.42], [-7.642, 7.198, 17.262], [-1.163, 6.628, 15.619], [-5.807, 5.524, 15.463], [-2.384, 3.859, 15.562], [-7.013, 3.016, 15.461], [-3.589, 1.447, 15.534], [0.069, 0.016, 15.438], [-8.168, 0.506, 15.392], [-4.872, -1.021, 15.391], [-9.456, -1.945, 15.522], [-2.29, -0.515, 14.053], [-7.133, -1.63, 14.005], [-3.481, 6.184, 13.931], [-8.228, 5.096, 14.064], [-4.616, 3.553, 14.05], [-1.174, 2.035, 14.008], [-9.418, 2.565, 14.012], [-5.893, 1.025, 13.874], [-0.045, 4.649, 14.0], [-3.532, 1.536, 12.573], [-8.242, 0.512, 12.573], [-4.71, -1.024, 12.573], [-9.42, -2.047, 12.573], [-5.888, 5.63, 12.573], [-2.355, 4.095, 12.573], [0.0, 0.0, 12.573], [-7.065, 3.071, 12.573], [-1.178, 6.654, 12.573], [-4.71, 3.583, 11.148], [-9.42, 2.559, 11.148], [-5.888, 1.024, 11.148], [0.0, 4.607, 11.148], [-7.065, -1.536, 11.148], [-3.532, 6.142, 11.148], [-1.178, 2.047, 11.148], [-8.242, 5.119, 11.148], [-2.355, -0.512, 11.148], [-5.888, 5.63, 9.722], [0.0, 0.0, 9.722], [-7.065, 3.071, 9.722], [-1.178, 6.654, 9.722], [-8.242, 0.512, 9.722], [-4.71, -1.024, 9.722], [-2.355, 4.095, 9.722], [-9.42, -2.047, 9.722], [-3.532, 1.536, 9.722], [-7.065, -1.536, 8.214], [-1.178, 2.047, 8.214], [-8.242, 5.119, 8.214], [-2.355, -0.512, 8.214], [-9.42, 2.559, 8.214], [-5.888, 1.024, 8.214], [-3.532, 6.142, 8.214], [0.0, 4.607, 8.214], [-4.71, 3.583, 8.214], [-8.242, 0.512, 7.0], [-2.355, 4.095, 7.0], [-9.42, -2.047, 7.0], [-3.532, 1.536, 7.0], [0.0, 0.0, 7.0], [-7.065, 3.071, 7.0], [-4.71, -1.024, 7.0], [-1.178, 6.654, 7.0], [-5.888, 5.63, 7.0]]}, "structure_after_dft": {"cell_A": [[0.0, 9.213, 0.0], [-10.597, -4.607, 0.0], [0.0, 0.0, 27.17]], "symbols": ["Ge", "Ge", "S", "S", "Ge", "Ge", "S", "S", "Ge", "Ge", "S", "S", "Ge", "Ge", "S", "S", "Ge", "Ge", "S", "S", "Ge", "Ge", "S", "S", "Pt", "Pt", "Pt", "Pt", "Pt", "Pt", "Pt", "Pt", "Pt", "Pt", "Pt", "Pt", "Pt", "Pt", "Pt", "Pt", "Pt", "Pt", "Pt", "Pt", "Pt", "Pt", "Pt", "Pt", "Pt", "Pt", "Pt", "Pt", "Pt", "Pt", "Pt", "Pt", "Pt", "Pt", "Pt", "Pt", "Pt", "Pt", "Pt", "Pt", "Pt", "Pt", "Pt", "Pt", "Pt", "Pt", "Pt", "Pt", "Pt", "Pt", "Pt", "Pt", "Pt", "Pt", "Pt", "Pt", "Pt", "Pt", "Pt", "Pt", "Pt", "Pt", "Pt"], "positions_A": [[-16.385, 0.158, 17.712], [-14.909, 2.721, 20.12], [-16.747, 1.153, 19.803], [-14.855, 3.13, 17.65], [-16.518, 5.64, 16.343], [-15.299, 6.722, 20.124], [-16.878, 5.374, 18.824], [-14.736, 8.025, 18.32], [-14.059, 1.288, 16.297], [-11.364, 2.733, 19.848], [-13.114, 1.282, 19.949], [-11.53, 3.556, 17.284], [-13.383, 4.882, 17.343], [-11.62, 7.401, 19.486], [-13.213, 5.537, 19.572], [-11.405, 7.892, 17.065], [-10.15, 0.641, 16.685], [-7.909, 2.247, 19.656], [-9.822, 1.022, 19.084], [-7.777, 3.541, 17.558], [-9.146, 5.418, 17.159], [-7.996, 7.409, 19.597], [-9.819, 5.761, 19.346], [-7.67, 7.206, 17.246], [-1.166, 6.617, 15.582], [-5.82, 5.529, 15.423], [-2.387, 3.858, 15.48], [-7.046, 3.034, 15.417], [-3.584, 1.458, 15.477], [0.052, 0.069, 15.394], [-8.18, 0.557, 15.373], [-4.854, -1.031, 15.339], [-9.447, -1.87, 15.57], [-2.289, -0.514, 14.009], [-7.148, -1.608, 13.979], [-3.491, 6.176, 13.898], [-8.23, 5.109, 14.02], [-4.639, 3.549, 14.002], [-1.169, 2.05, 13.954], [-9.444, 2.572, 13.981], [-5.902, 1.024, 13.852], [-0.033, 4.642, 13.968], [-3.532, 1.536, 12.559], [-8.242, 0.512, 12.559], [-4.71, -1.024, 12.559], [-9.42, -2.047, 12.559], [-5.888, 5.63, 12.559], [-2.355, 4.095, 12.559], [0.0, 0.0, 12.559], [-7.065, 3.071, 12.559], [-1.178, 6.654, 12.559], [-4.71, 3.583, 11.142], [-9.42, 2.559, 11.142], [-5.888, 1.024, 11.142], [0.0, 4.607, 11.142], [-7.065, -1.536, 11.142], [-3.532, 6.142, 11.142], [-1.178, 2.047, 11.142], [-8.242, 5.119, 11.142], [-2.355, -0.512, 11.142], [-5.888, 5.63, 9.769], [0.0, 0.0, 9.769], [-7.065, 3.071, 9.769], [-1.178, 6.654, 9.769], [-8.242, 0.512, 9.769], [-4.71, -1.024, 9.769], [-2.355, 4.095, 9.769], [-9.42, -2.047, 9.769], [-3.532, 1.536, 9.769], [-7.065, -1.536, 8.274], [-1.178, 2.047, 8.274], [-8.242, 5.119, 8.274], [-2.355, -0.512, 8.274], [-9.42, 2.559, 8.274], [-5.888, 1.024, 8.274], [-3.532, 6.142, 8.274], [0.0, 4.607, 8.274], [-4.71, 3.583, 8.274], [-8.242, 0.512, 7.062], [-2.355, 4.095, 7.062], [-9.42, -2.047, 7.062], [-3.532, 1.536, 7.062], [0.0, 0.0, 7.062], [-7.065, 3.071, 7.062], [-4.71, -1.024, 7.062], [-1.178, 6.654, 7.062], [-5.888, 5.63, 7.062]]}}], "notes_on_the_results": {"notes": ["in the first cell, the atoms of the sheet's lowest plane lie from 0.84 to 2.26 Å over the contact's top plane, and the barriers are means over places that differ by up to 0.79 eV", "in the second cell, the atoms of the sheet's lowest plane lie from 0.85 to 2.26 Å over the contact's top plane, and the barriers are means over places that differ by up to 0.82 eV", "a bond in the sheet has changed by over 10%, so the barriers only say where the free sheet's edges would lie"]}, "run_times": ["starting structure from the learned potential PET-MAD, 2 runs (78 to 87 atoms): 76 to 127 s each on 16 vCPUs (AMD EPYC, Intel Xeon).", "r²SCAN+rVV10 relaxation in our DFT code, 2 runs (78 to 87 atoms): 894 to 1,072 s each on 16 vCPUs (AMD EPYC).", "r²SCAN+rVV10 single point in our DFT code, 2 runs (78 to 87 atoms): 122 to 156 s each on 60 vCPUs (AMD EPYC, Intel Xeon).", "r²SCAN+rVV10 single points on the whole and its two parts in our DFT code, 2 runs (78 to 87 atoms): 469 to 646 s each on 16 vCPUs (AMD EPYC, Intel Xeon).", "single point in r²SCAN+rVV10, in our DFT code, 2 runs (54 to 63 atoms): 174 to 329 s each on 16 vCPUs (Intel Xeon)."]}